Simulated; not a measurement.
{"formula": "Ce2MnO4", "space_group": "Fd-3m", "property": "magnetic ground state among collinear orders", "method": {"name": "r²SCAN+U (U = 1 eV on Ce and 1.7 eV on Mn)", "program": "dft", "known_error": "On oxides and halides with a U in our tests, it told rightly whether a magnet has a net moment or is an antiferromagnet in 158 of 184, missed measured ordered moments by 0.3 μB on average, and gave an order to 10 of 11 that really have none."}, "notes": ["The moments are spins alone, and a site's is that within a sphere whose radius is about 0.4 of its atom's shortest bond.", "The electrons with a U may settle in several states, and this is the lowest that a search found in this cell. The moment on Ce is the spin alone, without the orbital moment, which opposes the spin and is usually larger.", "In our tests on oxides, the gap in r²SCAN with a U missed measured ones by 0.5 eV on average, and was about as often too wide as too narrow."], "caution": "Some of these results are doubtful; see the notes after them.", "values": {"magnetic_order": "antiferromagnetic", "kind_of_order_is_decided_in_this_method": false, "net_moment_μB_per_formula_unit": 0.0, "site_moments_μB": {"Ce": [0.91, -0.91], "Mn": [4.25, -4.25]}, "list_of_orders": [{"order": "the ground state's order (spins opposed in all of the Mn–Mn pairs at 4.23 Å, 2/3 of the Ce–Ce pairs at 3.45 Å and half of the Ce–Mn pairs at 4.05 Å)", "energy_meV_per_magnetic_atom": -2.4}, {"order": "spins opposed in all of the Mn–Mn pairs at 4.23 Å, half of the Ce–Ce pairs at 3.45 Å and half of the Ce–Mn pairs at 4.05 Å", "energy_meV_per_magnetic_atom": -1.9}, {"order": "spins opposed in none of the Mn–Mn pairs at 4.23 Å, 2/3 of the Ce–Ce pairs at 3.45 Å and half of the Ce–Mn pairs at 4.05 Å", "energy_meV_per_magnetic_atom": -1.5}, {"order": "parallel spins", "energy_meV_per_magnetic_atom": 0}, {"order": "Ce opposed to Mn (spins opposed in none of the Mn–Mn pairs at 4.23 Å, none of the Ce–Ce pairs at 3.45 Å and all of the Ce–Mn pairs at 4.05 Å)", "energy_meV_per_magnetic_atom": 0.4}]}, "structure": {"origin_choice": 2, "cell": {"a": 9.771}, "sites": [["Ce", "16c", 0, 0, 0], ["Mn", "8b", 0.375, 0.375, 0.375], ["O", "32e", 0.2459, 0.2459, 0.2459]], "relaxed_in": "r²SCAN+U (U = 1 eV on Ce and 1.7 eV on Mn)", "starting_structure": "a calculated one from the Open Quantum Materials Database"}, "ground_state": {"method": "r²SCAN+U", "program": "dft", "energy_above_hull_meV_per_atom": 224}, "notes_on_the_results": {"notes": ["By their coarse meshes of k-points, the list's energies can be several meV off.", "One compound that might be among its lowest competing phases, Ce₁₆O₂₇ (from the Materials Project, space group P1, with 86 atoms in its primitive cell), went uncalculated, so the energy above the hull may be too low.", "The lowest calculated mixture of competing phases rests on the fitted energy of Mn, with which that metal's compounds are usually off by 0.1 eV for each of its atoms, and seldom by over 0.3. Alloys and other metal-rich compounds of Mn are left out in r²SCAN+U, and one of them might lower the mixture.", "The magnetic order is undecided, since the lowest states are too close to rank with confidence. One of them has a net moment of 1.0 μB per formula unit, and the values are for another. Mn spins are opposed in all of the Mn–Mn pairs at 4.23 Å. Ce spins are opposed in 2/3 of the Ce–Ce pairs at 3.45 Å. The spins form (100) layers 1.2 Å apart, two up and two down.", "This is the lowest state found from nine collinear starts. The list's distances and energies, per Ce or Mn atom, are from rougher runs with fewer k-points, on the structure relaxed from parallel spins. With the full k-points, and relaxed only where that promised a gain, this state lies 2.4 meV per Ce or Mn atom below parallel spins. Relaxing this order promised next to no gain, so its structure is the one to which the parallel start relaxed. The gap depends on the order: in r²SCAN+U and on the same k-points, another state, with a net moment of 1.0 μB per formula unit, has a gap that is 0.08 eV narrower. The list leaves out further states, from −1.5 up."]}}